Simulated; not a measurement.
{"series": "Guests making the same hops into vacancies of amorphous Ta₃₆Si₁₄N₅₀, in which only the guest changes", "guest": "Na", "host": "amorphous Ta₃₆Si₁₄N₅₀", "what": "One Na atom on a site of Ta, hopping into a vacancy of that site's element beside it. A real glass needn't diffuse by vacancies, which can close up, above all when it's warm.", "method": "Plane-wave PAW DFT in our DFT code, in neutral cells at the host's own lattice, with a Gaussian smearing of 0.1 eV and no vibrational terms. r²SCAN relaxed the atoms to about 0.025 eV/Å, and ran climbing-image elastic bands to 0.06, at the one k-point (¼, ¼, ¼) and without the program's default test that a top has only one unstable direction. Its energies are single points with a search for lower electronic states, on a shifted 2×2×2 mesh, with a smooth cutoff centred on 510 eV, and are extrapolated to no smearing. PBEsol and RPBE have the same structures, scaled to the host's volume in that functional, with no relaxation or search of their own, so a very low barrier can come out negative. They start from r²SCAN's state, or for a foreign guest from V to Ni afresh, with a moment on it.", "search": "The learned potential PET-MAD-S 1.6 tried 24 random vacancies, each with up to three of its nearest like atoms. 20 stayed open at both ends of a hop with a barrier, and each took its easiest such hop. r²SCAN ran 12 of them for the host's own atom, and these are among those that it confirmed. So they aren't a fair sample of all its sites, and probably favour that atom over a guest. A guest starts from that atom's band. The potential also relaxed three bowed paths for it, and r²SCAN ran the lowest that went another way, if that was about as low. Other neighbours' hops, and the vacancy's way back round the guest, weren't tried.", "definitions": "The substitution energy is that of exchanging a host atom for the guest, with both elements as reservoirs. It and the binding count from any lower state to which the host relaxed once its atom was put back (host_settled_by_eV). A vacancy's formation energy is against its own element too. The binding is positive where the guest makes the vacancy cheaper to form. The barrier is the path's top over its start. The activation over the host's own atom is the guest's barrier, less that atom's on the same hop and less the binding. An element's reference is its crystal, relaxed in each functional: body-centred cubic Na; body-centred cubic Ta. A rate is (kT/h) exp(−barrier/kT), with that prefactor assumed, for a guest that is already at the start. It ignores the hop back, and so is no rate of diffusion. Neighbours lie within 0.45 Å of the sum of the two covalent radii. Charges and volumes are Bader's, and are null where the program warned of unstable basins at or beside the guest, and for Be, whose charges proved erratic. Moments are Hirshfeld's, and in a host that is otherwise no magnet a small one on the cell alone may be an artefact. atoms_near lists those within 3.6 Å of the guest, by their x, y and z from it in Å. band is at the one k-point, and gives each image's distance of the guest from its start in Å, and its energy in eV. Of the other bands, an unfinished one was usually stopped as too high, so its top is no saddle, and one to no well ends under 0.05 eV below its top. band's_warnings are the program's own codes. estimated_change_at_a_relaxed_volume_eV comes from the pressures and the bulk modulus, and isn't included in any value.", "lab_check": "This sort of host hasn't been checked. In metallic glasses, changes between guests in the main method's mean activation over the host's own atom missed those in measured activation energies of diffusion by 105% of their size.", "known_errors": "Sites differ, and one guest's barriers in one host scatter by a median 60% of their mean. A missed path leaves a barrier too high. Twice as many bowed paths from another seed moved 48 barriers by a mean of 0.000 eV (0.0% of their mean size). Going from the one k-point to the mesh moved 1309 barriers of voids and vacancies by a mean of 0.05 eV (5% of their mean size), and a 3×3×3 mesh then moved 16 voids' barriers by a mean of 0.02 eV (1% of their mean size). VASP's r²SCAN, on the same structures, differed from 23 barriers by a mean of 0.005 eV (0.5% of their mean size). The test of a top's order left 13 voids' barriers unchanged, 12 of them in metallic glasses. Three more, in trial cells of nitrides, gave no comparison, as the repeat found a lower start. No larger cell was tried.", "the_host": {"cells": "3 periodic cells with no surface, chosen from four or five for a low energy and no strong Bragg peak, though so small a cell can be partly ordered or demixed. Learned potentials quenched them from the melt (NEP89, under 1 GPa, at about 500 K/ps; PET-MAD-S 1.6 at about 200 K/ps), with springs to keep hot anions from pairing. The learned PET-MAD-S 1.6 annealed each briefly and kept whichever of 320 or more local disturbances, swaps of unlike atoms among them, lowered it, and r²SCAN relaxed it to about zero stress. Such a glass can still settle further, and a deposited film can be more porous, less pure or crystalline.", "atoms_in_a_cell": {"N": 56, "Si": 16, "Ta": 40}, "in_r²SCAN_without_spin": {"density_g_cm3": 10.23, "one_cell's_rough_bulk_modulus_GPa": 190, "states_at_the_Fermi_level_per_eV_and_atom": 0.2}}, "over_the_hops": {"on_Ta_sites": {"substitution_energy_eV": {"count": 1, "mean": {"r²SCAN": 0.89, "PBEsol": 1.49, "RPBE": 1.02}, "methods'_agreement_beyond_0.05_eV": {"on_each_member's_sign": {"agree": 1, "disagree": 0}}}, "binding_to_the_vacancy_eV": null, "barrier_eV": null, "activation_over_the_host's_own_atom_eV": null}}, "hops": [{"hop": 1, "cell": 2, "between_sites_of": "Ta", "no_barrier": "From both sites the guest relaxed to within 1 Å of one place, so it makes no hop between them.", "no_binding": "The guest's places with and without the vacancy are 2.4 Å apart, so the difference between two sites would count as binding.", "doubts": ["At the start, the guest lies over 1 Å from its place in the hop of the host's own atom."], "substitution_energy_eV": {"r²SCAN": 0.89, "PBEsol": 1.49, "RPBE": 1.02}, "barrier_of_the_host's_own_atom_eV": {"r²SCAN": 1.01, "PBEsol": 0.99, "RPBE": 1.01}, "vacancy's_formation_energy_with_no_guest_eV": {"r²SCAN": 2.25, "PBEsol": 2.56, "RPBE": 1.8}, "in_r²SCAN": {"with_no_vacancy": {"distance_from_the_site_Å": 0.1, "neighbours": {"N": {"count": 5, "shortest_Å": 2.23, "mean_Å": 2.29}, "Ta": {"count": 9, "shortest_Å": 2.82, "mean_Å": 3.18}}, "charge_e": 0.81, "volume_Å³": 6.6, "moment_μB": 0.0}, "at_the_start": {"neighbours": {"N": {"count": 5, "shortest_Å": 2.28, "mean_Å": 2.42}, "Si": {"count": 2, "shortest_Å": 2.85, "mean_Å": 2.94}, "Ta": {"count": 5, "shortest_Å": 3.13, "mean_Å": 3.3}}, "charge_e": 0.85, "volume_Å³": 8.2, "moment_μB": 0.0, "atoms_near": "N -0.69 -2.18 0.02; N -1.55 1.67 0.23; N 1.81 1.11 1.02; N 1.97 -1.57 -0.54; N -0.48 0.30 2.55; Si 0.65 -2.61 -0.95; Si 0.95 1.21 2.59; Ta 3.12 -0.10 -0.14; N -1.22 -0.79 -2.82; Ta -2.34 0.74 2.03; Ta -3.05 1.02 -0.85; Ta 2.13 2.40 -1.00; N 0.40 3.31 -0.82; Ta -2.80 -2.07 0.35; Si -1.30 3.26 -0.52"}}}], "run_times": ["r²SCAN relaxations and elastic bands in our DFT code, for a hop into a vacancy (111 atoms): 35 s on one H200.", "searches for lower electronic states, and single points in r²SCAN, PBEsol and RPBE, in our DFT code, 3 runs (111 to 112 atoms): 42 to 115 s each on one H200.", "a search for paths on the learned potential PET-MAD-S 1.6 (111 atoms): 98 s on 4 vCPUs (AMD EPYC).", "r²SCAN relaxations and elastic bands in our DFT code, for a hop into a vacancy (111 atoms): 376 s on 16 vCPUs (AMD EPYC 9755).", "searches for lower electronic states, and single points in r²SCAN, PBEsol and RPBE, in our DFT code, 2 runs (111 to 112 atoms): 1,377 to 1,913 s each on 16 vCPUs (AMD EPYC 9755, Intel Xeon).", "r²SCAN relaxations in our DFT code, of a guest on the host's site (112 atoms): 263 s on 8 vCPUs (AMD EPYC).", "r²SCAN relaxation of an element's crystal in our DFT code, 2 runs (1 atoms): 8 to 11 s each on 8 vCPUs (AMD EPYC).", "PBEsol relaxation of an element's crystal in our DFT code, 2 runs (1 atoms): 6 to 8 s each on 8 vCPUs (AMD EPYC).", "RPBE relaxation of an element's crystal in our DFT code, 2 runs (1 atoms): 7 to 9 s each on 8 vCPUs (AMD EPYC).", "searches for lower electronic states, and single points in r²SCAN, PBEsol and RPBE, in our DFT code (112 atoms): 43 s on one H100."]}